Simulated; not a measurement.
{"formula": "PtAg6Au", "space_group": "P4/mmm", "property": "optical response and colour of a metal", "method": {"name": "r²SCAN", "program": "dft", "known_error": "In our tests on 21 metals, its reflectance near 633 nm missed the measured one by 4 percentage points in the median, but by 19 to 28 in copper, TiN and AuAl₂, and in an earlier test by 38 in VN."}, "notes": ["The spectrum is that of independent particles, without local fields or spin–orbit coupling. The free electrons' damping isn't calculated, but taken as 0.1 eV. The transitions between bands are smeared by 0.1 eV, and their lifetimes, which would smooth peaks and dips, are left out.", "A reflectance is a flat surface's at normal incidence, and the colour is that of its mirror reflection in daylight. They and ε are means over polarisations. The film is free-standing and has that mean ε, and the sunlight is AM1.5G. The sphere is far smaller than the wavelength, and a value for a range is a mean over photon energy.", "r²SCAN puts the filled d bands of Ag too high, so any transitions from them begin too low, in a true metal by some tenths of an eV.", "The lowest plasmon is taken as the first energy at which ε₁ rises through zero with an ε₂ under 2, or under 5 if that zero is sharp."], "values": {"unscreened_plasma_energy_of_free_electrons_eV": 6.72, "least_unscreened_plasma_energy_over_polarisations_eV": 6.65, "polarisation_of_plasmon_and_onset": "none, as they are those of the mean ε", "lowest_plasmon_eV": null, "interband_onset_eV": null, "reflectance_percent": {"450 nm": 55, "550 nm": 66, "633 nm": 75, "650 nm": 77}, "permittivity_at_633_nm": {"ε1": -12, "ε2": 8.0}, "interband_ε2": {"0.5 eV": 155, "0.75 eV": 35, "1 eV": 14, "1.25 eV": 10, "1.5 eV": 8.0, "2 eV": 7.3, "3 eV": 6.2, "5 eV": 4.3}, "plasmonic_quality_−ε1/ε2_at_633_nm": 1.5, "colour_CIELAB": {"L*": 86, "a*": 2, "b*": 11, "C*": 11}, "sunlight_absorbed_by_an_opaque_piece_percent": 23, "daylight_through_a_10_nm_film_percent": 42, "width_of_hyperbolic_range_eV": 0.0, "absorption_of_a_small_sphere_in_water_um2_per_um3": {"400 to 700 nm": 31, "700 to 1350 nm": 2.4}, "mean_interband_ε2_from_800_to_2500_nm": 32}, "structure": {"cell": {"a": 4.077, "c": 8.155}, "sites": [["Pt", "1a", 0, 0, 0], ["Ag", "1c", 0.5, 0.5, 0], ["Ag", "1d", 0.5, 0.5, 0.5], ["Ag", "4i", 0, 0.5, 0.2461], ["Au", "1b", 0, 0, 0.5]], "relaxed_in": "r²SCAN", "starting_structure": "a calculated one from the Alexandria database"}, "ground_state": {"method": "r²SCAN", "program": "dft", "energy_above_hull_meV_per_atom": 7, "magnetic_order": "none"}, "notes_on_the_results": {"notes": ["The free electrons' plasma energy is 6.72 eV (6.8 across c and 6.7 along c). The mean ε₁ first rises through zero at 6.59 eV, but with an ε₂ of 2.9 that is too damped to count as a plasmon. With such a loss a zero counts only if its width is under a fifth of its energy, and this one's width is more than that energy. The mean ε has no plasmon up to 24 eV.", "The mean ε₂ of the transitions between bands is already over 1 at 0.3 eV, the lowest energy that is looked at, so no onset is given.", "At 633 nm, depending on the polarisation, it reflects 75% across c and 77% along c, a contrast of 2 points.", "The absorption of a small sphere of it in water has no strong, clear peak between 0.5 and 5 eV, but rises to 87 μm² per μm³ by 5 eV. The sphere's plasmon needs ε₁ near −3.5 and a small ε₂.", "From 6.55 eV to 6.64 eV, ε₁ is negative for one polarisation and positive for another. But to count as hyperbolic it has to be larger in size than ε₂ in both, and no such range is 0.05 eV wide. Within that stretch it comes nearest at 6.60 eV, where ε is 0.02 + 2.9i across c and −0.02 + 2.9i along c."]}, "run_times": {"this_property": ["r²SCAN single point with independent-particle optics (8 atoms, 432 k-points, 125 bands, k·p interpolation between the k-points): 74 s on 4 vCPUs (AMD EPYC)."]}}